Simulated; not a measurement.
{"material": "amorphous HfO₂", "defect": "interstitial Br", "method": "These results are calculated by density functional theory, in the hybrid HSE06 unless a key names another functional. The film is modelled by 6 periodic cells, with no surface, which were chosen from 12 for a low energy and a wide gap. First the learned potential PET-MAD-S 1.6 quenched them from the melt at about 70 K/ps, with springs to keep hot anions from pairing. r²SCAN then aged each by keeping whichever of over 100 local disturbances lowered it, and r²SCAN+rVV10 relaxed it to zero stress. Plain r²SCAN then relaxed its atoms once more. Each site is a random hollow of a cell. The film only relaxes about the defect, and isn't melted or annealed with it, so an impurity that was there during growth may be bonded otherwise. The search can move the defect by a bond or more, and to another place at each charge. Our plane-wave PAW DFT code relaxed each charge at fixed volume and spin, first in r²SCAN (500 eV) from distorted starts and from the neighbouring charges' structures, and then in HSE06 (450 eV) from the best of those, at Γ. Spin–orbit coupling and zero-point motion are left out. Charged cells have Kumagai and Oba's correction, and vertical levels that of Gake et al., both in our own code, with the film's dielectric constants from perturbation theory in r²SCAN, at Γ in one to three of its cells.", "known_error": "In our tests, mostly on vacancies, H and main-group guests in oxides and nitrides, a site's thermodynamic level in HSE06 moved by 0.05 eV in VASP at the same structures (root mean square), by 0.2 in a cell four times as large, and by 0.2 with 60% more starts, which moved a mean of six sites by 0.1. Most hardly moved, and a few by 1 eV or more. Those starts moved HSE06's vertical levels by 0.4 eV, and formation energies in both HSE06 and r²SCAN by 0.2, apart from two sites in Si₃N₄. Where we compared them, HSE06's gaps of such cells lay from about 1.5 eV under measured ones (SiO₂ and AlN) to about 1 over (Nb₂O₅), so whether a level near an edge is in a real film's gap isn't settled.", "check_against_measurements": "In HSE06, eleven vertical levels in amorphous oxides were 0.9 eV from measured absorption, photoemission and detrapping energies (root mean square), which misses our bar of 0.6, though an absorption also has the attraction that these leave out. The error in a change was 1.2 eV, against 2.1 for predicting none. HSE06's thermodynamic levels in two silicate glasses failed against redox potentials in melts: under 80% of pairs were in order, and changes were worse than predicting none. A melt compensates each charge and these cells don't, and the errors follow the defect's charge, by about 1 eV for each unit.", "definitions": "A level is the Fermi level at which two relaxed charges are equal in energy, whatever barrier lies between them. A vertical level keeps the atoms of its first charge, and has no attraction between electron and hole. Each method's edges are its own highest filled and lowest empty levels of the same cell with nothing added. They can be tail states, and they and the film's own traps can lie on the miscoordinated atoms that a fast quench leaves. U is the level at which a charge gains an electron less that at which it loses one. It is given only at sites where every carrier is on or beside the defect, so its mean needn't be the difference of the mean levels. A carrier counts as spread if under about half of it lies in a sphere of 15 atoms' volume. So small a cell can't hold a shallow, hydrogen-like state. A state with no unpaired electron is spin-restricted. Each method has its own state of each charge, which is the lowest that it found, except that one with a spread carrier has to be 0.7 eV lower to count, and one with a carrier trapped elsewhere 0.5 eV. Charges that weren't tried can be lower, as the film itself can trap further carriers. A bond is any contact within 0.45 Å of the covalent radii's sum that no third atom bridges at over 80°. Formation energies have the Fermi level at the method's own valence edge, and exchange atoms with solid Br₂. They leave out what the glass itself gained, where undoing the defect shows a gain. An atom's spin or share is that in its Voronoi cell.", "charges_tried": ["+1", "0", "−1"], "site": "1 of 6", "place_angstrom": [5.89, 9.76, 4.9], "the_host_cells_atoms_by_number_of_bonds_in_r2scan": {"Hf": {"6": 14, "7": 14, "8": 8}, "O": {"2": 1, "3": 41, "4": 29, "5": 1}}, "structure_before_relaxing_made_from_the_r2scan_host": {"lattice_angstrom": [[10.566, 0.143, -0.157], [0.142, 10.863, -0.103], [-0.16, -0.101, 11.085]], "positions_angstrom": {"Hf1": [2.83, 9.88, 4.2], "Hf2": [1.1, 7.46, 5.82], "Hf3": [1.39, 3.92, 6.67], "Hf4": [3.85, 0.9, 6.82], "Hf5": [7.63, 8.93, 0.02], "Hf6": [0.51, 0.97, 2.54], "Hf7": [5.43, 5.91, 0.82], "Hf8": [6.88, 2.79, 9.57], "Hf9": [0.2, 3.37, 9.79], "Hf10": [7.76, 5.95, 9.0], "Hf11": [4.7, 8.28, 9.58], "Hf12": [6.27, 1.46, 5.02], "Hf13": [2.4, 4.17, 1.29], "Hf14": [4.3, 10.54, 1.34], "Hf15": [9.91, 8.02, 3.05], "Hf16": [9.15, 10.54, 5.29], "Hf17": [3.37, 2.3, 9.87], "Hf18": [4.66, 7.24, 6.59], "Hf19": [7.89, 0.35, 2.36], "Hf20": [9.37, 0.56, 10.02], "Hf21": [6.86, 10.21, 8.13], "Hf22": [10.09, 8.23, 8.78], "Hf23": [8.76, 3.55, 6.16], "Hf24": [6.33, 8.5, 3.11], "Hf25": [0.06, 4.59, 3.46], "Hf26": [2.98, 2.38, 4.25], "Hf27": [1.3, 10.69, 7.79], "Hf28": [5.25, 2.62, 1.64], "Hf29": [8.43, 3.65, 1.19], "Hf30": [0.07, 6.25, 0.44], "Hf31": [7.87, 7.48, 5.91], "Hf32": [2.57, 5.91, 9.0], "Hf33": [5.49, 4.24, 6.86], "Hf34": [1.37, 9.25, 11.39], "Hf35": [6.95, 5.21, 3.91], "Hf36": [3.57, 5.76, 3.68], "O37": [3.37, 9.23, 10.92], "O38": [9.57, 8.49, 5.09], "O39": [4.22, 0.54, 4.81], "O40": [8.63, 4.25, 3.15], "O41": [2.27, 2.12, 6.36], "O42": [9.65, 5.28, 9.69], "O43": [1.65, 5.54, 2.61], "O44": [7.63, 1.1, 8.89], "O45": [7.4, 4.0, 7.93], "O46": [3.64, 5.94, 1.58], "O47": [0.39, 12.24, 8.94], "O48": [6.81, 3.52, 5.24], "O49": [5.11, 5.43, 5.17], "O50": [10.19, 3.73, 7.6], "O51": [8.99, 2.66, 10.37], "O52": [10.46, 3.65, 5.08], "O53": [4.62, 2.68, 5.79], "O54": [3.1, 7.26, 5.18], "O55": [4.35, 1.15, 11.2], "O56": [5.33, 8.9, 7.7], "O57": [0.48, 11.11, 0.58], "O58": [2.15, -0.59, 2.12], "O59": [1.9, 2.61, -0.04], "O60": [2.14, 3.74, 8.69], "O61": [1.23, 8.68, 4.12], "O62": [7.28, 10.46, 4.15], "O63": [7.04, 4.73, 10.56], "O64": [3.84, 1.41, 2.5], "O65": [6.16, 7.8, 1.01], "O66": [2.97, 0.69, 8.67], "O67": [1.38, 2.88, 2.81], "O68": [6.01, 9.84, 10.01], "O69": [10.43, 4.32, 0.96], "O70": [8.49, 10.78, 0.35], "O71": [8.93, 7.05, 7.67], "O72": [0.64, 8.7, 7.35], "O73": [0.51, 8.13, 1.46], "O74": [8.61, 9.6, 9.19], "O75": [5.5, 6.5, 3.01], "O76": [8.98, 7.48, 10.52], "O77": [10.68, 6.4, 4.44], "O78": [6.57, 1.85, 3.04], "O79": [4.28, 3.85, 0.23], "O80": [2.4, 4.37, 4.91], "O81": [1.57, 5.08, 10.73], "O82": [3.95, 5.31, 7.51], "O83": [3.97, 3.81, 2.96], "O84": [7.83, 7.12, 3.82], "O85": [8.25, 5.44, 5.61], "O86": [5.99, 8.08, 5.23], "O87": [9.84, 10.76, 3.3], "O88": [0.06, 11.17, 6.43], "O89": [6.11, -0.6, 1.78], "O90": [9.62, 6.34, 2.04], "O91": [6.39, 6.3, 7.3], "O92": [4.21, 6.37, 10.19], "O93": [3.28, 7.69, 8.19], "O94": [6.61, 7.43, 9.67], "O95": [6.91, 2.36, 0.45], "O96": [5.85, 0.65, 6.95], "O97": [9.22, 1.97, 2.02], "O98": [1.09, 7.4, 10.07], "O99": [8.2, 1.56, 5.74], "O100": [6.47, 4.42, 1.95], "O101": [8.0, 9.49, 6.66], "O102": [0.52, 9.84, 9.56], "O103": [8.29, 8.94, 2.13], "O104": [1.32, 5.94, 7.26], "O105": [1.69, 0.76, 4.18], "O106": [2.78, 10.13, 6.31], "O107": [4.37, 9.18, 3.05], "O108": [5.03, 2.86, 8.65], "Br109": [5.89, 9.76, 4.9]}}, "gap_in_hse06_ev": 5.63, "gap_in_r2scan_ev": 4.49, "levels": [{"charges": "+1/0", "above_valence_edge_in_hse06_ev": 2.67, "below_conduction_edge_in_hse06_ev": 2.97, "above_valence_edge_in_r2scan_ev": 1.8}, {"charges": "0/−1", "above_valence_edge_in_hse06_ev": 1.92, "below_conduction_edge_in_hse06_ev": 3.71, "above_valence_edge_in_r2scan_ev": 1.23}, {"charges": "+1/−1", "above_valence_edge_in_hse06_ev": 2.29, "below_conduction_edge_in_hse06_ev": 3.34, "above_valence_edge_in_r2scan_ev": 1.51}], "vertical_levels": [{"from_charge": "+1", "to_charge": "0", "above_valence_edge_in_hse06_ev": 5.61, "below_conduction_edge_in_hse06_ev": 0.03}, {"from_charge": "0", "to_charge": "+1", "above_valence_edge_in_hse06_ev": 0.48, "below_conduction_edge_in_hse06_ev": 5.15}, {"from_charge": "0", "to_charge": "−1", "above_valence_edge_in_hse06_ev": 3.49, "below_conduction_edge_in_hse06_ev": 2.15}, {"from_charge": "−1", "to_charge": "0", "above_valence_edge_in_hse06_ev": 0.67, "below_conduction_edge_in_hse06_ev": 4.96}], "u_by_charge_in_hse06_ev": {"0": -0.75}, "states_in_hse06": [{"charge": "+1", "unpaired_electrons": 0, "carriers": "on or beside the defect", "lowest_of_the_charges_tried_at_fermi_levels": "below 2.29 eV", "formation_energy_in_r2scan_ev": 2.33, "correction_included_in_hse06_ev": 0.29, "bonds_of_the_added_Br": "O at 1.92, O at 2.02, Hf at 2.83 Å", "new_bonds_between_anions": ["O39–Br109 at 2.02 Å", "O86–Br109 at 1.92 Å"], "unpaired_electrons_tried_in_either_method": [0, 2], "starts": {"HSE06": 1, "r²SCAN": 21}, "largest_force_ev_per_angstrom": 0.028, "relaxed_positions_of_atoms_that_moved_over_0.15_angstrom": {"Hf4": [3.97, 0.66, 6.9], "Hf7": [5.35, 5.81, 0.74], "Hf11": [4.71, 8.43, 9.5], "Hf15": [10.04, 8.14, 2.97], "Hf18": [4.5, 6.66, 6.64], "Hf24": [6.33, 8.38, 2.77], "Hf31": [8.29, 7.46, 5.85], "Hf33": [5.48, 3.89, 6.93], "O38": [9.71, 8.63, 4.98], "O39": [4.55, -0.01, 4.92], "O42": [9.53, 5.19, 9.76], "O45": [7.52, 3.77, 7.95], "O49": [5.07, 5.26, 5.15], "O53": [4.6, 2.4, 5.58], "O54": [3.09, 7.09, 5.17], "O56": [4.89, 9.8, 7.96], "O61": [1.38, 8.58, 4.02], "O62": [7.46, 10.55, 4.12], "O63": [6.89, 4.76, 10.54], "O64": [4.02, 1.3, 2.73], "O65": [6.26, 7.66, 0.83], "O77": [10.58, 6.47, 4.54], "O82": [3.66, 4.92, 7.34], "O84": [7.64, 7.2, 3.92], "O86": [6.29, 7.57, 6.24], "O87": [9.96, 10.67, 3.21], "O88": [0.09, 11.31, 6.4], "O91": [6.0, 5.67, 7.73], "O93": [3.44, 7.57, 8.08], "O94": [6.61, 7.64, 9.32], "O96": [6.04, 0.84, 6.93], "O99": [8.31, 1.64, 5.61], "O107": [4.35, 9.07, 2.82], "Br109": [5.52, 9.1, 5.39]}}, {"charge": "0", "unpaired_electrons": 1, "carriers": "on or beside the defect", "formation_energy_in_r2scan_ev": 4.13, "bonds_of_the_added_Br": "O at 2.24, Hf at 2.70, Hf at 2.70, Hf at 2.90 Å", "atoms_with_most_spin": [{"atom": "O86", "spin": 0.51, "from_the_added_atom_angstrom": 2.2, "bonds": "Hf at 2.08, Hf at 2.11, Br at 2.24, Hf at 2.67 Å"}, {"atom": "Br109", "spin": 0.33}], "unpaired_electrons_tried_in_either_method": [1], "starts": {"HSE06": 1, "r²SCAN": 20}, "largest_force_ev_per_angstrom": 0.028, "relaxed_positions_of_atoms_that_moved_over_0.15_angstrom": {"Hf3": [1.54, 3.93, 6.73], "Hf4": [3.95, 0.64, 6.89], "Hf15": [10.05, 8.16, 3.0], "Hf16": [9.21, 10.66, 5.23], "Hf18": [4.58, 6.77, 6.68], "Hf24": [6.3, 8.42, 2.81], "Hf31": [8.2, 7.56, 5.95], "Hf33": [5.5, 3.96, 6.99], "O38": [9.67, 8.63, 5.0], "O45": [7.53, 3.79, 7.98], "O54": [3.06, 7.02, 5.24], "O56": [4.83, 9.83, 7.99], "O61": [1.37, 8.62, 4.06], "O62": [7.38, 10.59, 4.13], "O65": [6.21, 7.7, 0.89], "O66": [2.84, 0.81, 8.65], "O69": [10.36, 4.36, 1.08], "O82": [3.68, 4.99, 7.39], "O84": [7.54, 7.25, 4.04], "O86": [6.38, 7.85, 6.91], "O87": [9.91, 10.68, 3.19], "O88": [0.09, 11.31, 6.38], "O91": [6.02, 5.72, 7.82], "O93": [3.43, 7.58, 8.11], "O94": [6.61, 7.55, 9.52], "O96": [6.01, 0.74, 6.87], "O99": [8.3, 1.69, 5.6], "O101": [8.19, 9.62, 6.65], "O107": [4.32, 9.15, 2.81], "Br109": [5.32, 8.95, 5.27]}}, {"charge": "−1", "unpaired_electrons": 0, "lowest_of_the_charges_tried_at_fermi_levels": "above 2.29 eV", "formation_energy_in_r2scan_ev": 5.36, "correction_included_in_hse06_ev": -0.13, "bonds_of_the_added_Br": "Hf at 2.61, Hf at 2.67, Hf at 2.71 Å", "unpaired_electrons_tried_in_either_method": [0], "starts": {"HSE06": 1, "r²SCAN": 12}, "largest_force_ev_per_angstrom": 0.04, "relaxed_positions_of_atoms_that_moved_over_0.15_angstrom": {"Hf1": [2.88, 9.93, 4.04], "Hf3": [1.53, 3.92, 6.71], "Hf4": [3.94, 0.61, 6.87], "Hf8": [6.93, 2.66, 9.63], "Hf15": [10.06, 8.15, 3.02], "Hf16": [9.23, 10.66, 5.18], "Hf18": [4.69, 6.82, 6.7], "Hf21": [6.81, 10.1, 8.01], "Hf24": [6.28, 8.49, 2.86], "Hf31": [8.1, 7.63, 6.05], "Hf33": [5.48, 3.96, 6.99], "O38": [9.65, 8.6, 5.01], "O44": [7.57, 0.94, 8.93], "O45": [7.53, 3.74, 7.97], "O54": [3.05, 6.97, 5.28], "O56": [4.76, 9.88, 8.04], "O61": [1.38, 8.61, 4.06], "O66": [2.8, 0.84, 8.62], "O68": [6.14, 9.74, 10.03], "O82": [3.7, 5.0, 7.4], "O84": [7.46, 7.3, 4.14], "O86": [6.46, 8.01, 7.21], "O87": [9.92, 10.66, 3.14], "O88": [0.1, 11.31, 6.34], "O91": [6.06, 5.71, 7.79], "O93": [3.46, 7.56, 8.1], "O96": [6.0, 0.69, 6.82], "O99": [8.3, 1.68, 5.55], "O101": [8.24, 9.68, 6.62], "O106": [2.64, 10.14, 6.22], "O107": [4.29, 9.13, 2.67], "Br109": [5.11, 8.94, 5.22]}}]}